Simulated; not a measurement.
{"formula": "K3Be2PaO6", "space_group": "P-3m1", "property": "refractive index and optical absorption", "method": {"name": "r²SCAN by independent particles, moved to HSE06's gap, without excitons, local fields, phonons or spin–orbit coupling", "program": "dft", "known_error": "In our tests on 54 crystals with direct gaps over 1.2 eV, it missed the refractive index measured below the gap by 3% on average, while Abbe numbers were about a quarter too high, and absorption near the edge was often only half the measured."}, "notes": ["If p, d or f levels of Pa form a band edge, spin–orbit coupling mixes them, which can brighten a weak or forbidden transition, though not one that parity forbids, and can shrink the spread between polarisations. r²SCAN misplaces the f levels of Pa, so the transitions from or to them are unreliable.", "The onsets share the error of HSE06's gap. In our three tests on gaps that end in an empty f level, HSE06 without spin–orbit coupling lay 0 to 1.1 eV above the measured optical gap.", "The remaining notes are on the crystal's structure and ground state.", "Few compounds of Pa have been made, so a missing competing phase is likelier than usual.", "Where empty 5f levels set the gap, that in r²SCAN can be far narrower than a hybrid functional's, and we haven't tested it against measurement."], "structure": {"cell": {"a": 5.685, "c": 6.906}, "sites": [["K", "1a", 0, 0, 0], ["K", "2d", "1/3", "2/3", 0.2614], ["Be", "2d", "1/3", "2/3", 0.6965], ["Pa", "1b", 0, 0, 0.5], ["O", "6i", 0.1766, 0.8234, 0.692]], "relaxed_in": "r²SCAN", "starting_structure": "a calculated one from the Alexandria database"}, "values": {"refractive_index_at_long_wavelengths": 1.7, "electronic_permittivity": 2.9, "refractive_index_at_589_nm": 1.73, "refractive_index_at_589_nm_by_polarisation": {"across c": 1.73, "along c": 1.74}, "birefringence_at_long_wavelengths": 0.01, "birefringence_at_589_nm": 0.01, "abbe_number": 38, "onset_of_direct_absorption_at_1_per_μm_eV": 5.19, "onset_above_band_gap_eV": 0.71, "onset_of_direct_absorption_at_10_per_μm_eV": 5.37, "direct_absorption_at_589_nm_per_μm": 0, "efficiency_of_an_ideal_solar_cell_0.5_μm_thick_by_direct_absorption_percent": 0.0}, "ground_state": {"method": "r²SCAN", "program": "dft", "energy_above_hull_meV_per_atom": 54, "magnetic_order": "none"}, "notes_on_the_results": {"notes": ["Every transition is moved up by 1.02 eV, which makes the least direct gap 4.48 eV, as in HSE06. That is also its band gap.", "The transition across r²SCAN's least direct gap, at A, is forbidden or nearly so: its Kane energy 2|p|²/m is under 0.01 eV. The first transition at that point whose mean Kane energy is 1 eV or more lies 2.36 eV higher.", "Direct absorption that is under 1 per μm, but can still matter in a thick piece, begins at the least direct gap of 4.48 eV.", "Some polarisation reaches 1 per μm at 5.18 eV, and at 5.33 eV all of them do, a spread of 0.14 eV. By axis, it is first reached at 5.18 eV across c and 5.33 eV along c.", "Up to 11 eV, the mean ε₂, smoothed by 0.1 eV, has peaks of 1.6 at 5.8 eV, 2.3 at 7.3 eV and 3.9 at 10.0 eV."]}, "run_times": {"this_property": ["HSE06 single point with band energies (12 atoms, 36 k-points, bands at 3 k-points): 29 s on 16 vCPUs (Intel Xeon).", "r²SCAN single point with independent-particle optics (12 atoms, 100 k-points, 92 bands, k·p interpolation between the k-points): 15 s on 4 vCPUs (AMD EPYC).", "r²SCAN single point with independent-particle optics (12 atoms, 100 k-points, 1 k-point for the optics, 33 empty bands): 6 s on 4 vCPUs (AMD EPYC).", "Together these used 9.1 vCPU-minutes."]}}